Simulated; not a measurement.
{"formula": "NaRh6Si4", "space_group": "P-6m2", "property": "Bader charges", "method": {"name": "r²SCAN, with Bader's analysis of the density", "program": "our DFT code", "known_error": "In our tests on over 100 crystals, our DFT code's and VASP's mean charges of an element differed by 0.01 e in the median, and by about 0.3 e at most, in perchlorates, where our DFT code's match a calculation with all the electrons."}, "notes": ["Sites are numbered by element in the order of the structure's list, and are given only where an element's atoms differ by 0.05 e or more.", "A Bader charge is not an oxidation state: in a salt it's usually smaller, and in an alloy it also counts how the atoms share the space.", "Our own script averages the atoms' charges, and gives any maximum of the density on a bond between two like atoms of a non-metal or metalloid to those atoms.", "Electrons between the atoms, as in an electride, count as an atom's unless the density has a maximum there."], "values": {"mean_charges_e": {"Na": 0.82, "Rh": -0.68, "Si": 0.81}, "charges_of_unlike_sites_e": {"Si1": 0.98, "Si2": 0.76}, "mean_basin_volumes_Å3": {"Na": 8.0, "Rh": 17.3, "Si": 11.1}}, "structure": {"cell": {"a": 6.995, "c": 3.681}, "sites": [["Na", "1a", 0, 0, 0], ["Rh", "3j", 0.5337, 0.4663, 0], ["Rh", "3k", 0.197, 0.803, 0.5], ["Si", "1c", "1/3", "2/3", 0], ["Si", "3k", 0.8002, 0.1998, 0.5]], "relaxed_in": "r²SCAN", "starting_structure": "a calculated one, made by putting other elements into a structure from the Materials Project or the Crystallography Open Database and relaxing it with the learned potential PET-OMat"}, "ground_state": {"method": "r²SCAN", "program": "our DFT code", "energy_above_hull_meV_per_atom": 0, "magnetic_order": "none"}, "run_times": {"this_property": ["Our DFT code, r²SCAN single point with Bader charges (11 atoms, 686 k-points): 74 s on 4 vCPUs (Intel Xeon)."]}}